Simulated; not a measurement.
{"formula": "Cd(CH4N2S)2(SCN)2·2H2O", "space_group": "P-1", "property": "point defect", "of": {"defect": "Mn on Cd's site"}, "method": {"name": "r²SCAN+rVV10 supercell at one k-point, searched from several starting structures in PBEsol, corrected for its size, and set against HSE06's band edges", "program": "VASP 6.6.1, with our DFT code for the band edges and the permittivity, and pydefect 0.10.1 for the correction", "known_error": "Twenty-nine levels of Ti to Cu, nearly all in tetrahedral semiconductors, were 0.2 eV from measured ones on average, but both in gaps of over 3.5 eV were 0.8 too high; formation energies were 0.5 eV off for Schottky and Frenkel pairs, nearly all in halides, and a like calculation of neutral oxygen vacancies was 0.8 eV off."}, "notes": ["Charges from +3 to −1 were calculated, in a supercell of 116 atoms whose images lie 10.3 Å apart. There, at one mean-value k-point, away from Γ, VASP relaxed 29 defect structures with PBEsol, and then, with r²SCAN+rVV10, the best at each charge that the defect held. A relaxation stops, often at its first step in the second functional, once it is predicted to gain under 4 meV more in the first or 8 meV in the second, and that gain is counted. One that runs out of steps may have up to 50 meV left. The size correction (after Kumagai and Oba) uses a static permittivity of 4.7 to 6.5 by axis.", "Only the nearest neighbours are listed, so longer bonds may be left out.", "The remaining notes are on the crystal's structure and ground state.", "The gap in r²SCAN+rVV10 is typically 20 to 30% too narrow, by our tests."], "caution": "Some of these results are doubtful; see the notes after them.", "structure": {"cell": {"a": 5.76, "b": 7.15, "c": 8.66, "alpha": 75.14, "beta": 77.95, "gamma": 89.74}, "sites": [["Cd", "1a", 0, 0, 0], ["C", "2i", 0.0767, 0.2039, 0.5646], ["C", "2i", 0.4949, 0.2272, 0.0258], ["O", "2i", 0.3088, 0.5721, 0.6831], ["N", "2i", 0.1527, 0.8458, 0.4002], ["N", "2i", 0.1701, 0.3281, 0.4224], ["N", "2i", 0.3062, 0.1471, 0.0765], ["H", "2i", 0.0651, 0.3797, 0.3423], ["H", "2i", 0.2255, 0.9452, 0.2947], ["H", "2i", 0.2567, 0.7861, 0.4793], ["H", "2i", 0.2858, 0.593, 0.7922], ["H", "2i", 0.3061, 0.4312, 0.6999], ["H", "2i", 0.3475, 0.3639, 0.39], ["S", "2i", 0.2424, 0.6621, 0.0414], ["S", "2i", 0.2591, 0.1133, 0.6981]], "relaxed_in": "r²SCAN+rVV10", "starting_structure": "a measured one from the Crystallography Open Database"}, "values": {"stable_charges": null, "transition_levels": null, "formation_energy_with_fermi_level_at_valence_band_top_eV": null, "formation_energy_with_fermi_level_in_mid_gap_eV": null}, "ground_state": {"method": "r²SCAN+rVV10", "program": "our DFT code", "energy_above_hull_meV_per_atom": 88, "magnetic_order": "none"}, "notes_on_the_results": {"notes": ["The band edges are HSE06's, by our DFT code, 4.7 eV apart. Aligned by the mean electrostatic potential, HSE06's valence-band top lies 0.42 eV below r²SCAN+rVV10's, and its conduction-band bottom 0.37 eV above r²SCAN+rVV10's, whose gap is 3.94 eV with the supercell's settings. Unless it is said below, a deep level stays put while those edges move, so its depth changes by that edge's shift.", "The defect's levels aren't settled, since at a charge of +3, +2 and +1 a run didn't finish or didn't settle.", "The study goes on without counting those runs of the defect, so none of the numbers below is settled. That leaves no calculated state at a charge of +2, though one there may be stable. It may lie far lower, so any formation energy below may be far too high, and any charge beyond those that were calculated is a guess. As the Fermi level rises through the gap, the defect's charge goes from +1 to 0, then −1. (+1/0) lies 0.98 eV above the valence-band top and 3.75 eV below the conduction-band bottom. (0/−1) lies 4.35 eV above the valence-band top and 0.38 eV below the conduction-band bottom.", "At a charge of +1, with four unpaired electrons and 89% of the atoms' spin on one Mn, it has 2 N at 1.96 Å and 4 S at 2.42 to 2.69 Å, where Cd had 2 N at 2.35 Å and 4 S at 2.65 to 2.77 Å. At a charge of 0, with five unpaired electrons and 95% of the atoms' spin on one Mn, it has 2 N at 2.14 Å and 4 S at 2.60 to 2.68 Å, where Cd had 2 N at 2.35 Å and 4 S at 2.65 to 2.77 Å. At a charge of −1, with four unpaired electrons and 92% of the atoms' spin on one Mn, it has 2 N at 2.06 Å and 4 S at 2.68 Å, where Cd had 2 N at 2.35 Å and 4 S at 2.65 to 2.77 Å.", "Formation energy, not settled: −0.18 eV with the Fermi level in mid-gap (−1.16 eV at the valence-band top and −0.56 eV at the conduction-band bottom), with chemical potentials, counted from the elements at 0 K, of −2.40 eV for Mn and −1.57 eV for Cd, in equilibrium with elemental C, elemental S, solid CdS from the Materials Project, solid C₃H₆N₆ and solid MnS₂ (structure by analogy). By these energies the crystal can't form from H₂, N₂ and O₂ at 1000 K and 1 bar (−0.71 eV for H, −1.03 eV for N and −1.10 eV for O), so, of the growths that its competing phases allow, the one that needs the least of those gases is taken, whether or not it is the best. Where the energy is below zero, the defect would form until it had moved the Fermi level. These energies put the crystal 86 meV per atom above its competing phases of other formulas, so it is taken as level with them, which narrows the chemical potentials' range or fixes them.", "At a charge of +1 the defect can capture an electron from the conduction-band bottom, which frees 3.75 eV. Its luminescence isn't settled, since its levels aren't, so these numbers are only for information. The atoms then move, by 3.3 amu^½ Å in mass-weighted distance, and give 0.90 eV to phonons, so the emission peaks at 2.85 eV. Of that relaxation, 0.24 eV is the correction for the cell's size, mostly for the ions' polarisation beyond it. The motion and its forces are only those within the cell. By the forces that set off that motion, the phonons' mean energy is 67 meV, and so the Huang–Rhys factor is 13. That makes the band 0.58 eV wide at half its height in the cold, and 0.62 eV at 300 K. The two states' parabolas cross 2.3 eV up, which is the classical barrier to capture without light. Any error in HSE06's gap passes into these energies.", "At a charge of +3, +2, +1 and 0 at least one starting structure didn't settle, or rearranged the whole cell, and is left out. Where Mn has a partly filled d or f shell, its levels are less sure, since r²SCAN misplaces such a shell.", "The remaining notes are on the crystal's structure and ground state.", "Its volume ends 5% smaller than in the measured structure from which it began. The calculation leaves out thermal and zero-point expansion."]}, "run_times": {"this_property": ["Our DFT code, r²SCAN single point, 2 runs (29 atoms): 7 s (36 k-points) and 13 s (128 k-points) on 16 vCPUs (AMD EPYC).", "Our DFT code, r²SCAN single point with band energies, 4 runs (29 atoms, 36 k-points): from 8 s (bands at 45 k-points) to 11 s (bands at 71 k-points) on 16 vCPUs (AMD EPYC), summing to 38 s.", "Our DFT code, HSE06 single point with band energies (29 atoms, 18 k-points, bands at 5 k-points): 1.9 min on 16 vCPUs (AMD EPYC).", "Our DFT code, r²SCAN single point with band energies (29 atoms, 60 k-points, bands at 4 k-points): 8 s on 16 vCPUs (AMD EPYC).", "Our DFT code, r²SCAN DFPT Γ-point phonons, permittivity and Born charges with their ground state (29 atoms, 36 k-points, further k-points of its own for the field's response): 68 s on 16 vCPUs (AMD EPYC).", "pydefect, finite-size charge corrections, 27 runs: 2 to 4 s each on 4 vCPUs, summing to 68 s.", "Its runs, timed or not, include those on the perfect crystal, and any on an element, but not those behind its hull of competing phases."]}}